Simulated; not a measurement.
{"formula": "Rb3In(IO3)6", "space_group": "P-1", "property": "dielectric response", "method": {"name": "r²SCAN perturbation theory, at 0 K", "program": "dft", "known_error": "In our tests against measurements, in r²SCAN, electronic permittivities of main-group and closed-shell compounds were typically 4% too high (65 crystals), and static ones under 20 were 4% off (85, mostly measured at room temperature)."}, "notes": ["The indices and the reflectance, at normal incidence, hold well below the gap and above the vibrations, and the polarisability is by Clausius and Mossotti's relation. A single permittivity is a mean over directions, and the single index and the reflectance follow from the mean electronic permittivity. The principal indices are listed lowest first, and the birefringence is their spread.", "Tensors have x along a and y in the plane of a and b, and a Born tensor is that of the atom at its site's listed position, with a row for each direction of the field. An element's sites are numbered in the structure's order.", "The listed frequencies are harmonic, at Γ and transverse, with each degenerate set given once. Stability away from Γ wasn't calculated.", "The values leave out spin–orbit coupling.", "The remaining notes are on the crystal's structure and ground state.", "The gap in r²SCAN is typically 20 to 30% too narrow, by our tests."], "values": {"static_permittivity": 8.51, "electronic_permittivity": 3.46, "ionic_permittivity": 5.05, "refractive_index": 1.86, "principal_refractive_indices": [1.818, 1.858, 1.904], "birefringence": 0.086, "reflectance_below_the_gap": 0.09, "electronic_polarisability_Å3_per_formula_unit": 52.7, "static_permittivity_tensor": [[8.11, 0.68, 0.29], [0.68, 7.66, 0.38], [0.29, 0.38, 9.75]], "electronic_permittivity_tensor": [[3.49, 0.07, 0.12], [0.07, 3.38, -0.04], [0.12, -0.04, 3.52]], "born_charges_e": [{"site": "Rb1", "mean": 1.3, "tensor": [[1.46, 0.2, -0.04], [0.2, 1.31, 0.13], [0.04, -0.02, 1.12]]}, {"site": "Rb2", "mean": 1.34, "tensor": [[1.25, -0.01, -0.09], [-0.01, 1.37, -0.09], [-0.1, 0.04, 1.39]]}, {"site": "In", "mean": 3.84, "tensor": [[3.89, 0.47, 0.24], [0.51, 3.56, -0.02], [-0.32, 0.29, 4.08]]}, {"site": "I1", "mean": 3.74, "tensor": [[3.53, 0.08, -0.84], [0.2, 3.67, -0.28], [-0.73, -0.25, 4.02]]}, {"site": "I2", "mean": 4.0, "tensor": [[4.29, 0.45, 0.86], [0.53, 3.5, -0.33], [1.3, -0.25, 4.21]]}, {"site": "I3", "mean": 3.6, "tensor": [[3.77, -0.01, 0.53], [-0.2, 3.39, 0.51], [0.31, 0.26, 3.65]]}, {"site": "O1", "mean": -1.53, "tensor": [[-2.07, 0.08, -0.5], [-0.28, -0.92, -0.36], [-0.84, -0.17, -1.6]]}, {"site": "O2", "mean": -1.64, "tensor": [[-1.31, 0.27, 0.05], [0.69, -2.82, -0.03], [0.07, -0.09, -0.79]]}, {"site": "O3", "mean": -1.83, "tensor": [[-2.22, -0.09, 0.5], [-0.43, -1.05, 0.51], [1.07, 0.34, -2.22]]}, {"site": "O4", "mean": -1.59, "tensor": [[-2.35, 0.98, -0.01], [0.6, -1.63, -0.05], [-0.02, -0.01, -0.8]]}, {"site": "O5", "mean": -1.51, "tensor": [[-1.07, -0.42, 0.44], [-0.16, -1.74, 0.31], [0.42, 0.71, -1.72]]}, {"site": "O6", "mean": -2.01, "tensor": [[-2.89, 0.11, 0.32], [-0.45, -0.8, -0.06], [-0.55, -0.01, -2.33]]}, {"site": "O7", "mean": -1.61, "tensor": [[-1.13, -0.93, -0.16], [-0.38, -2.45, -0.23], [-0.1, 0.22, -1.25]]}, {"site": "O8", "mean": -1.77, "tensor": [[-1.3, -0.71, -0.68], [-0.35, -1.91, -0.35], [-0.58, -0.83, -2.09]]}, {"site": "O9", "mean": -1.77, "tensor": [[-1.18, -0.14, -0.53], [-0.12, -1.06, 0.41], [-0.1, -0.09, -3.07]]}], "infrared_active_frequencies_cm-1": [46, 61, 63, 68, 74, 79, 84, 91, 95, 102, 109, 118, 128, 142, 143, 152, 158, 168, 171, 189, 219, 237, 255, 273, 297, 305, 311, 326, 334, 343, 370, 382, 403, 676, 697, 716, 739, 754, 767, 777, 804, 809], "permittivity_that_each_adds": [0.25, 0.14, 0.13, 0.21, 0.13, 0.02, 0.25, 0.04, 0.16, 0.33, 0.38, 0.56, 0.02, 0.02, 0.03, 0.02, 0.01, 0.02, 0.09, 0.19, 0.07, 0.32, 0.06, 0.06, 0.04, 0.19, 0.09, 0.06, 0.07, 0.06, 0.23, 0.04, 0.07, 0.19, 0.13, 0.06, 0.12, 0.07, 0.05, 0.03, 0.01, 0.02], "other_optical_frequencies_cm-1": [48, 62, 69, 83, 87, 93, 95, 97, 102, 118, 118, 137, 140, 150, 168, 173, 183, 205, 246, 250, 260, 280, 313, 318, 326, 336, 346, 380, 391, 427, 649, 676, 702, 743, 768, 785, 792, 809, 827], "highest_polar_longitudinal_frequency_cm-1": 829}, "structure": {"cell": {"a": 7.091, "b": 7.096, "c": 10.756, "alpha": 88.06, "beta": 71.72, "gamma": 72.76}, "sites": [["Rb", "1a", 0, 0, 0], ["Rb", "2i", 0.1657, 0.0216, 0.6031], ["In", "1e", 0.5, 0.5, 0], ["I", "2i", 0.032, 0.5247, 0.8105], ["I", "2i", 0.4102, 0.4499, 0.3633], ["I", "2i", 0.4413, 0.9627, 0.1901], ["O", "2i", 0.0408, 0.5515, 0.3214], ["O", "2i", 0.0758, 0.2093, 0.1847], ["O", "2i", 0.1686, 0.5401, 0.0504], ["O", "2i", 0.2923, 0.1505, 0.8134], ["O", "2i", 0.3048, 0.8471, 0.3265], ["O", "2i", 0.3389, 0.5668, 0.6151], ["O", "2i", 0.4062, 0.2007, 0.3987], ["O", "2i", 0.4283, 0.8163, 0.0548], ["O", "2i", 0.4732, 0.6026, 0.8157]], "relaxed_in": "r²SCAN", "starting_structure": "a calculated one from the Materials Project"}, "ground_state": {"method": "r²SCAN", "program": "dft", "energy_above_hull_meV_per_atom": 0, "magnetic_order": "none"}, "notes_on_the_results": {"notes": ["Of the 5.05 that the ions add to the mean permittivity, 0.56 comes from the vibration at 118 cm⁻¹ (kinetic energy 39% O, 25% I, 19% In and 16% Rb). The lowest vibration that adds 0.1 or more is at 46 cm⁻¹ (86% Rb), and adds 0.25. The polar vibrations' mean frequency, weighted by what each adds and taken over inverse squares, is 105 cm⁻¹.", "The lowest optical vibration's kinetic energy is 86% Rb, and the highest one's 90% O.", "The structure's symmetry forbids piezoelectricity."]}, "run_times": {"this_property": ["r²SCAN DFPT Γ-point phonons, permittivity and Born charges with their ground state (28 atoms, 24 k-points, further k-points of its own for the field's response): 1.7 min on 16 vCPUs (Intel Xeon)."]}}